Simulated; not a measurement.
{"formula": "RuIr5", "space_group": "Cmmm", "property": "Mössbauer parameters", "of": {"nucleus": "193Ir"}, "method": {"name": "r²SCAN", "program": "dft", "known_error": "These runs use's own PAW data, which differ from the ground state's."}, "notes": ["Spin–orbit coupling is left out, which can move the gradients at and beside Ir. In our tests it moved some heavy elements' by next to nothing, and Bi's in Bi₂Se₃ by over half."], "caution": "Some of these results are doubtful; see the notes after them.", "structure": {"cell": {"a": 3.831, "b": 11.502, "c": 3.832}, "sites": [["Ru", "2a", 0, 0, 0], ["Ir", "2c", 0.5, 0, 0.5], ["Ir", "4i", 0, 0.3355, 0], ["Ir", "4j", 0, 0.166, 0.5]], "relaxed_in": "r²SCAN", "starting_structure": "a calculated one from the Alexandria database"}, "values": {"sites": {"Ir1": {"isomer_shift_mm_per_s": 0.43, "quadrupole_splitting_mm_per_s": -0.15, "Vzz_1e21_V_per_m2": -0.89, "asymmetry": 0.74, "Vzz_axis": "along b"}, "Ir2": {"isomer_shift_mm_per_s": 0.23, "quadrupole_splitting_mm_per_s": 0.14, "Vzz_1e21_V_per_m2": 0.91, "asymmetry": 0.45, "Vzz_axis": "along b"}, "Ir3": {"isomer_shift_mm_per_s": 0.23, "quadrupole_splitting_mm_per_s": 0.11}}, "mean_isomer_shift_mm_per_s": 0.27}, "ground_state": {"method": "r²SCAN", "program": "dft", "energy_above_hull_meV_per_atom": 0, "magnetic_order": "none"}, "notes_on_the_results": {"notes": ["The parameters are for atoms at rest. Velocities are for the γ ray of 73 keV. The splitting has the sign of eQVzz, for the ground level's tabulated quadrupole moment Q of +751 mb (Stone, IAEA, INDC(NDS)-0833, 2021). A site's number counts its element's sites in the structure's order.", "At Ir1, a coarser mesh of k-points changes the quadrupole splitting by 0.02 mm/s.", "At Ir2, a coarser mesh of k-points changes the quadrupole splitting by 0.03 mm/s.", "At Ir3, a coarser mesh of k-points changes the quadrupole splitting by 0.03 mm/s.", "So its gradient, in 10²¹ V/m², isn't given as a value: Vzz = +0.71 along b and η = 0.03.", "By Löwdin's projections in the DFT code, Ir1's d orbitals hold 7.82 electrons, and dxy + dx²−y² − (dxz + dyz)/2 − dz² is +0.01, with z along the axis of Vzz; Ir2's d orbitals hold 7.85 electrons, and dxy + dx²−y² − (dxz + dyz)/2 − dz² is 0.00, with z along the axis of Vzz; Ir3's d orbitals hold 7.84 electrons, and dxy + dx²−y² − (dxz + dyz)/2 − dz² is 0.00, with z along the axis of Vzz. These counts move charge from anions to cations, so they compare only between sites with like neighbours, and to about 0.03 electron. A positive imbalance makes Vzz more positive, but uneven p orbitals, which aren't counted, often outweigh it.", "The isomer shift is against Ir metal, from the density at the nucleus by a straight line that is fitted to the measured shifts of 7 sites. So few sites make the known error itself unsure, and five of them are complex ions, which we calculated in salts of our own choice."]}, "run_times": {"this_property": ["r²SCAN single point with electric field gradients (6 atoms, 4,500 k-points): 59 s on 4 vCPUs (Intel Xeon).", "r²SCAN single point with electric field gradients on a coarser k-mesh as a check (6 atoms, 2,112 k-points): 63 s on 4 vCPUs (Intel Xeon).", "r²SCAN single point (6 atoms, 972 k-points): 21 s on 4 vCPUs (AMD EPYC).", "Together these used 9.5 vCPU-minutes."]}}